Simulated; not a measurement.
{"formula": "Sc5Se6", "space_group": "C2/m", "property": "surface energy and work function", "of": {"face": "(0 0 1)", "termination": "half a plane of Sc, with 3 Se at 1.56 Å beneath it as cut"}, "method": {"name": "r²SCAN on a slab", "program": "dft", "known_error": "In our r²SCAN tests, work functions were 0.2 eV too low on average and up to 0.7 (37 faces of 16 crystals), and five elements' mean surface energies within 21% of measurement; compounds' are untested."}, "notes": ["The surface stress is rough: in our test on one face of a metal, it went from 0.8 to 1.9 N/m with the mesh and the thickness.", "The cut leaves half of one plane on each side, and a face that ends in a whole plane can have very different values.", "The cut breaks 15.7 Sc–Se (2.69 to 2.73 Å) bonds per nm², for the two new faces together.", "The slab is bare and stoichiometric. A learned potential (PET-OMat) chose its cut and starting positions, from which r²SCAN relaxed it. A reconstruction may have been missed, and no other thickness was tried."], "values": {"surface_energy_J_per_m2": 0.96, "work_function_eV": 2.03, "tensile_surface_stress_averaged_over_directions_N_per_m": -0.5, "outer_atoms_move_out_from_slab_middle_A": {"Sc": -0.59}}, "structure": {"cell": {"a": 6.651, "b": 11.497, "c": 6.654, "beta": 109.53}, "sites": [["Sc", "2a", 0, 0, 0], ["Sc", "4g", 0, 0.3354, 0], ["Sc", "4h", 0, 0.1648, 0.5], ["Se", "4i", 0.2521, 0, 0.7463], ["Se", "8j", 0.2486, 0.3341, 0.7491]], "relaxed_in": "r²SCAN", "starting_structure": "a calculated one from the Alexandria database", "slab": {"atoms": 22, "thickness_A": 12.5, "surface_cell": {"a": 6.64, "b": 6.64, "gamma": 119.9}}}, "ground_state": {"method": "r²SCAN", "program": "dft", "energy_above_hull_meV_per_atom": 0, "magnetic_order": "none"}, "run_times": {"this_property": ["The learned potential PET-OMat, first guess at the structure, which DFT may not use (11 atoms): 10 s on 4 vCPUs (AMD EPYC).", "The learned potential PET-OMat, screening and relaxations of candidate slabs, 3 runs (at most 112 atoms): from 23 s (1 face) to 4.2 min (17 faces) on 16 vCPUs, summing to 5.1 min.", "r²SCAN relaxation in a fixed cell, 3 runs (cell with vacuum, 4 steps): from 38 s (22 atoms, 36 k-points) to 66 s (44 atoms, 20 k-points) on 16 vCPUs (AMD EPYC), summing to 2.8 min.", "r²SCAN single point (44 atoms, 40 k-points, cell with vacuum): 5.1 min on 4 vCPUs (Intel Xeon).", "r²SCAN single point (11 atoms, 960 k-points): 4 s on one H100 GPU.", "r²SCAN single point, 4 runs: from 28 s (11 atoms, 891 k-points) to 75 s (44 atoms, 35 k-points, cell with vacuum) on 16 vCPUs (AMD EPYC), summing to 3.3 min.", "Together these used 3.3 vCPU-hours and 4 s of an H100.", "These runs were for 3 cuts of its faces together."]}}